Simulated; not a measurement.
{"formula": "InN", "space_group": "P6_3mc", "property": "formation and cohesive energy", "units": {"formation energy": "eV per atom", "cohesive energy": "eV per atom"}, "notes": ["The measured volume is a single paper's, mostly at room temperature, and other papers' can differ from it by 1 or 2%.", "These energies are for 0 K, without zero-point motion, and without spin–orbit coupling unless their method names it.", "The starting structure is a measured one from the Crystallography Open Database, with 4 atoms in the primitive cell.", "A method without structure_from relaxed the crystal itself. Its time sums all of its runs on this crystal, with any search of magnetic orders. A method with structure_from starts from that ground state, whose runs its time leaves out, and so does one with relaxed_again_from, which then relaxes the crystal by its own method. Runs on elements and free atoms, which many crystals share, are mostly left out too. Machines differ, so like runs' times can differ severalfold. K-points are counted before symmetry."], "notes_on_several_methods": [{"methods": ["PBE+D3", "revPBE+D3", "rVV10", "r²SCAN+D3", "r²SCAN+D4", "HSE06+D3"], "note": "Its formation energy is from fcc In (space group Fm-3m, not its usual form) and N₂ molecules."}], "calculated": {"learned potentials": [{"method": "MACE-MPA-0 (a learned potential that was trained on PBE), at its own relaxed structure and not DFT's", "program": "UPET 0.3.1; MACE 0.3.16; ASE 3.30", "values": {"formation energy": 0.087}, "vCPU_hours": 0.15, "longest_run": "The learned potentials MACE-MPA-0, PET-MAD, PET-OMat and PET-OMATPES, relaxation in each (1 atom): 29 s on 4 vCPUs (AMD EPYC)", "time_is_shared_with": ["PET-MAD", "PET-OMATPES", "PET-OMat"]}, {"method": "PET-MAD (a learned potential that was trained on r²SCAN), at its own relaxed structure and not DFT's", "program": "UPET 0.3.1; MACE 0.3.16; ASE 3.30", "values": {"formation energy": -0.097}, "vCPU_hours": 0.15, "longest_run": "The learned potentials MACE-MPA-0, PET-MAD, PET-OMat and PET-OMATPES, relaxation in each (1 atom): 29 s on 4 vCPUs (AMD EPYC)", "time_is_shared_with": ["PET-OMATPES", "PET-OMat", "MACE-MPA-0"]}, {"method": "PET-OMat (a learned potential that was trained on PBE), at its own relaxed structure and not DFT's", "program": "UPET 0.3.1; MACE 0.3.16; ASE 3.30", "values": {"formation energy": 0.09}, "vCPU_hours": 0.15, "longest_run": "The learned potentials MACE-MPA-0, PET-MAD, PET-OMat and PET-OMATPES, relaxation in each (1 atom): 29 s on 4 vCPUs (AMD EPYC)", "time_is_shared_with": ["PET-MAD", "PET-OMATPES", "MACE-MPA-0"]}, {"method": "PET-OMATPES (a learned potential that was trained on r²SCAN), at its own relaxed structure and not DFT's", "program": "UPET 0.3.1; MACE 0.3.16; ASE 3.30", "values": {"formation energy": -0.081}, "vCPU_hours": 0.15, "longest_run": "The learned potentials MACE-MPA-0, PET-MAD, PET-OMat and PET-OMATPES, relaxation in each (1 atom): 29 s on 4 vCPUs (AMD EPYC)", "time_is_shared_with": ["PET-MAD", "PET-OMat", "MACE-MPA-0"]}], "the local density approximation": [{"method": "LDA", "program": "our DFT code", "notes": ["Its PAW files were made for PBE, and in tests two programs' LDA formation energies typically differed by 0.01 eV per atom, and by 0.02 in oxides."], "values": {"formation energy": -0.154}, "volume_above_measured_percent": -2.2, "vCPU_hours": 0.083, "longest_run": "Our DFT code, LDA relaxation (4 atoms, 4,332 k-points, 5 steps): 27 s on 4 vCPUs (Intel Xeon)"}], "GGAs": [{"method": "AM05", "program": "VASP 6.6.1", "notes": ["H₂ and N₂ may have been run in smaller boxes in this functional, which moves their energies by about 4 and 3 meV per atom."], "values": {"formation energy": 0.065}, "volume_above_measured_percent": 0.6}, {"method": "BLYP", "program": "our DFT code", "values": {"formation energy": 0.189}, "volume_above_measured_percent": 8.7, "vCPU_hours": 0.076, "longest_run": "Our DFT code, BLYP relaxation (4 atoms, 847 k-points, 8 steps): 19 s on 4 vCPUs (Intel Xeon)"}, {"method": "PBE", "program": "VASP 6.6.1", "values": {"formation energy": 0.11}, "volume_above_measured_percent": 4.3}, {"method": "PBE", "program": "our DFT code", "values": {"formation energy": 0.118}, "volume_above_measured_percent": 4.4, "vCPU_hours": 0.07, "longest_run": "Our DFT code, PBE relaxation (4 atoms, 4,332 k-points, 4 steps): 33 s on 4 vCPUs (Intel Xeon)"}, {"method": "PBEsol", "program": "our DFT code", "values": {"formation energy": 0.001}, "volume_above_measured_percent": 0.6, "vCPU_hours": 0.089, "longest_run": "Our DFT code, PBEsol relaxation (4 atoms, 4,332 k-points, 4 steps): 26 s on 4 vCPUs (Intel Xeon)"}, {"method": "PBEsol", "program": "VASP 6.6.1", "values": {"formation energy": -0.014}, "volume_above_measured_percent": 0.5}, {"method": "revPBE", "program": "our DFT code", "values": {"formation energy": 0.229}, "volume_above_measured_percent": 6.3, "vCPU_hours": 0.1, "longest_run": "Our DFT code, revPBE single point with band energies (4 atoms, 847 k-points, bands at 808 k-points): 35 s on 4 vCPUs (Intel Xeon)"}, {"method": "RPBE", "program": "our DFT code", "values": {"formation energy": 0.241}, "volume_above_measured_percent": 7.1, "vCPU_hours": 0.09, "longest_run": "Our DFT code, RPBE relaxation (4 atoms, 3,888 k-points, 4 steps): 31 s on 4 vCPUs (Intel Xeon)"}], "GGAs with dispersion forces": [{"method": "BEEF-vdW", "program": "VASP 6.6.1", "values": {"formation energy": 0.15}, "volume_above_measured_percent": 5.8}, {"method": "optB86b-vdW", "program": "VASP 6.6.1", "values": {"formation energy": -0.024}, "volume_above_measured_percent": 2.4}, {"method": "optB88-vdW", "program": "VASP 6.6.1", "values": {"formation energy": -0.021}, "volume_above_measured_percent": 3.6}, {"method": "PBE+D3", "program": "our DFT code", "values": {"formation energy": 0.035}, "volume_above_measured_percent": 2.2, "vCPU_hours": 0.083, "longest_run": "Our DFT code, PBE+D3 relaxation (4 atoms, 4,332 k-points, 4 steps): 31 s on 4 vCPUs (Intel Xeon)"}, {"method": "rev-vdW-DF2", "program": "VASP 6.6.1", "values": {"formation energy": 0.0}, "volume_above_measured_percent": 2.7}, {"method": "revPBE+D3", "program": "our DFT code", "values": {"formation energy": 0.068}, "volume_above_measured_percent": 2.0, "vCPU_hours": 0.09, "longest_run": "Our DFT code, revPBE+D3 relaxation (4 atoms, 4,332 k-points, 4 steps): 37 s on 4 vCPUs (Intel Xeon)"}, {"method": "rVV10", "program": "VASP 6.6.1", "values": {"formation energy": 0.044}, "volume_above_measured_percent": 6.1}, {"method": "vdW-DF-cx", "program": "VASP 6.6.1", "values": {"formation energy": -0.016}, "volume_above_measured_percent": 1.3}, {"method": "vdW-DF2", "program": "VASP 6.6.1", "values": {"formation energy": 0.142}, "volume_above_measured_percent": 11.3}, {"method": "vdW-DF3-opt2", "program": "VASP 6.6.1", "values": {"formation energy": -0.027}, "volume_above_measured_percent": 2.3}, {"method": "BEEF-vdW, with its ensemble's spread", "program": "VASP 6.6.1", "relaxed_again_from": "r²SCAN", "uncertainty_of_the_calculation": {"formation energy": 0.14}, "values": {"formation energy": 0.15}}], "meta-GGAs": [{"method": "LAK", "program": "VASP 6.6.1", "values": {"formation energy": -0.152}, "volume_above_measured_percent": 4.9}, {"method": "MS2", "program": "VASP 6.6.1", "values": {"formation energy": 0.064}, "volume_above_measured_percent": 1.3}, {"method": "revTPSS", "program": "VASP 6.6.1", "notes": ["In our tests this functional took one or more elements, which it isn't run on, to energies that seem too low by over 0.1 eV per atom. A compound could do the same."], "values": {"formation energy": 0.085}, "volume_above_measured_percent": 2.1}, {"method": "r²SCAN", "program": "our DFT code", "values": {"formation energy": -0.1, "cohesive energy": 3.69}, "volume_above_measured_percent": 1.3, "vCPU_hours": 0.088, "longest_run": "Our DFT code, r²SCAN relaxation (4 atoms, 847 k-points, 4 steps): 13 s on 4 vCPUs (Intel Xeon)"}, {"method": "r²SCAN", "program": "VASP 6.6.1", "values": {"formation energy": -0.099, "cohesive energy": 3.69}, "volume_above_measured_percent": 1.3}, {"method": "r²SCAN", "program": "ABINIT 10.8.3", "notes": ["With this program's PAW files, the formation energies of some oxides, nitrides and fluorides lay 0.04 to 0.07 eV per atom from another program's in tests."], "values": {"formation energy": -0.084}, "volume_above_measured_percent": 1.8}, {"method": "r²SCAN+D3", "program": "our DFT code", "values": {"formation energy": -0.141}, "volume_above_measured_percent": 0.4, "vCPU_hours": 0.16, "longest_run": "Our DFT code, r²SCAN+D3 single point (4 atoms, 196 k-points, spin-polarised): 21 s on 4 vCPUs (Intel Xeon)"}, {"method": "r²SCAN+D4", "program": "our DFT code", "values": {"formation energy": -0.152}, "volume_above_measured_percent": 0.5, "vCPU_hours": 0.092, "longest_run": "Our DFT code, r²SCAN+D4 single point with band energies (4 atoms, 847 k-points, bands at 300 k-points): 21 s on 4 vCPUs (Intel Xeon)"}, {"method": "r²SCAN+rVV10", "program": "our DFT code", "values": {"formation energy": -0.151, "cohesive energy": 3.87}, "volume_above_measured_percent": 0.5, "vCPU_hours": 0.12, "longest_run": "Our DFT code, r²SCAN+rVV10 relaxation (4 atoms, 847 k-points, 4 steps): 36 s on 4 vCPUs (Intel Xeon)"}, {"method": "SCAN", "program": "VASP 6.6.1", "values": {"formation energy": -0.074}, "volume_above_measured_percent": 0.9}], "hybrid functionals": [{"method": "B3LYP", "program": "our DFT code", "values": {"formation energy": 0.106}, "volume_above_measured_percent": 3.9, "vCPU_hours": 1.3, "longest_run": "Our DFT code, B3LYP single point with band energies (4 atoms, 320 k-points, bands at 3 k-points): 2.1 min on 16 vCPUs (Intel Xeon)"}, {"method": "HSE06", "program": "our DFT code", "values": {"formation energy": 0.069}, "volume_above_measured_percent": 0.4, "vCPU_hours": 0.81, "longest_run": "Our DFT code, HSE06 single point with band energies (4 atoms, 320 k-points, bands at 3 k-points): 98 s on 16 vCPUs (Intel Xeon)"}, {"method": "HSE06", "program": "VASP 6.6.1", "values": {"formation energy": 0.051}, "volume_above_measured_percent": 0.4}, {"method": "HSE06+D3", "program": "our DFT code", "values": {"formation energy": -0.015}, "volume_above_measured_percent": -2.0, "vCPU_hours": 0.56, "longest_run": "Our DFT code, HSE06+D3 relaxation (4 atoms, 486 k-points, 4 steps): 67 s on 16 vCPUs (Intel Xeon)"}, {"method": "HSEsol", "program": "our DFT code", "values": {"formation energy": -0.02}, "volume_above_measured_percent": -1.9, "vCPU_hours": 0.74, "longest_run": "Our DFT code, HSEsol relaxation (4 atoms, 486 k-points, 4 steps): 70 s on 16 vCPUs (Intel Xeon)"}, {"method": "PBE0", "program": "our DFT code", "values": {"formation energy": 0.048}, "volume_above_measured_percent": 0.3, "vCPU_hours": 0.72, "longest_run": "Our DFT code, PBE0 relaxation (4 atoms, 486 k-points, 4 steps): 2.1 min on 16 vCPUs (Intel Xeon)"}, {"method": "r²SCAN0", "program": "our DFT code", "values": {"formation energy": -0.101}, "volume_above_measured_percent": -1.0, "vCPU_hours": 0.85, "longest_run": "Our DFT code, r²SCAN0 relaxation (4 atoms, 486 k-points, 4 steps): 2.7 min on 16 vCPUs (Intel Xeon)"}, {"method": "r²SCANh", "program": "our DFT code", "values": {"formation energy": -0.098}, "volume_above_measured_percent": 0.3, "vCPU_hours": 1.0, "longest_run": "Our DFT code, r²SCANh relaxation (4 atoms, 486 k-points, 4 steps): 2.9 min on 16 vCPUs (Intel Xeon)"}], "the RPA": [{"method": "RPA", "program": "VASP 6.6.1", "structure_from": "r²SCAN", "qualified_as": {"formation energy": "from fcc In"}, "uncertainty_of_the_calculation": {"formation energy": 0.03, "cohesive energy": 0.06}, "notes": ["The RPA's orbitals, r²SCAN's and not PBEsol's, were chosen here partly because they matched measured energies and volumes slightly better, in tests that may have included this crystal."], "values": {"formation energy": -0.04, "cohesive energy": 3.66}}], "quantum Monte Carlo and coupled clusters": [{"method": "AFQMC", "program": "Our DFT code; VASP 6.6.1", "structure_from": "r²SCAN", "uncertainty_of_the_calculation": {"cohesive energy": 0.13}, "notes": ["Our DFT code calculated the energy by auxiliary-field quantum Monte Carlo (AFQMC) for the structure that r²SCAN relaxed, in a supercell of 12 atoms at one k-point, with a basis made from PBEsol's orbitals. VASP carried it to the infinite crystal by the random-phase approximation (RPA) on Hartree–Fock orbitals."], "values": {"cohesive energy": 3.84}}]}, "without_a_value": [{"methods": ["r²SCAN-L in VASP"], "why": "Our set-up doesn't run it."}, {"methods": ["OFR2 in VASP"], "why": "Our set-up doesn't run it."}, {"methods": ["diffusion Monte Carlo on cohesion, on r²SCAN in our DFT code, using Quantum ESPRESSO 7.5 only for DFT steps"], "why": "It gave no result. The calculation failed on InN in P6_3mc. It has almost no gap in LDA, whose orbitals this tool takes, and the tool is set up only for a clear one."}]}